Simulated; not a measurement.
{"formula": "Sc4InBiO", "space_group": "Cmcm", "property": "relaxed structure and formation energy", "method": {"name": "r²SCAN", "program": "our DFT code", "known_error": "On compounds other than oxides and halides in our tests, it missed measured formation enthalpies by 0.06 eV per atom and volumes by 1.6% on average. Its competing phases and elements may have used any of our builds. Put on one zero, their energies agreed within 0.13 meV per atom in nine of ten, but about one magnetic run in fifty ended in another state."}, "notes": ["A learned potential took the relaxation's first steps, and DFT finished it. No distortion of lower symmetry was looked for, except any that an order of spins or orbitals brings, so the crystal may be unstable against one.", "The values with spin–orbit coupling rest on a further run, with no atom moved and the spins started along c. All the others leave it out. In our tests on six compounds, our DFT code and VASP differed by 0.01 eV per atom on average in the coupling's effect on the formation energy.", "The hull is built from a list of measured and predicted phases of these elements, in the same method. Most of those were relaxed by a learned potential and then loosely by DFT, which in a few left the potential's cell as it was.", "In our tests the cohesive energies of 22 transition metals missed by 0.4 eV per atom on average, and a compound carries its elements' errors in proportion.", "Without spin–orbit coupling, which lowers free atoms of Tl, Pb, Bi and Po, the cohesive energy is too high.", "The states at the Fermi level are averaged over about 0.1 eV.", "A label such as Sc1 counts that element's sites, in the structure's order.", "Our list of phases has no other structure of this formula, so none was compared."], "caution": "Some of these results are doubtful; see the notes after them.", "values": {"formation_energy_eV_per_atom": -1.313, "energy_above_hull_meV_per_atom": 81, "cohesive_energy_eV_per_atom": 4.69, "band_gap_eV": 0.0, "states_at_fermi_level_per_eV_per_atom": 0.48, "unenhanced_sommerfeld_coefficient_mJ_per_K2_per_mol_of_atoms": 1.13, "density_g_per_cm3": 5.97, "volume_Å3_per_atom": 20.66, "magnetic_order": "ferromagnetic", "kind_of_order_is_decided_in_this_method": true, "net_moment_μB_per_formula_unit": 1.71, "formation_energy_with_spin_orbit_eV_per_atom": -1.302, "band_gap_with_spin_orbit_eV": 0.0, "states_at_fermi_level_with_spin_orbit_per_eV_per_atom": 0.46, "dimensions_of_bonding": 3, "is_polar": false, "nearest_neighbours_Å": {"Sc–O": 2.17, "Sc–In": 2.99, "Sc–Bi": 3.02}, "neighbours": {"Sc1": "1 O at 2.55 Å, 3 In (1 at 2.99 and 2 at 3.08 Å), 2 Bi at 3.08 Å and 4 Sc at 3.33 Å", "Sc2": "1 O at 2.43 Å, 3 Bi (1 at 3.02 and 2 at 3.07 Å), 2 In at 3.07 Å and 4 Sc at 3.27 Å", "Sc3": "2 O at 2.17 Å (180° apart), 8 Sc (4 at 3.06, 2 at 3.27 and 2 at 3.33 Å), 2 In at 3.08 Å and 2 Bi at 3.12 Å", "In": "9 Sc (1 at 2.99, 2 at 3.07 and 6 at 3.08 Å)", "Bi": "9 Sc at 3.02 to 3.12 Å", "O": "6 Sc (4 at 2.17, 1 at 2.43 and 1 at 2.55 Å) [OSc₆ octahedron, uneven bonds]"}, "lowest_mixture_of_other_formulas": [{"formula": "Sc3InO", "space_group": "Pm-3m", "share_of_atoms": 0.714, "formation_energy_eV_per_atom": -1.612, "structure_is_from": "OQMD"}, {"formula": "ScBi", "space_group": "P6_3/mmc", "share_of_atoms": 0.286, "formation_energy_eV_per_atom": -0.85, "structure_is_from": "our own calculations"}], "energy_above_that_mixture_meV_per_atom": 81}, "structure": {"cell": {"a": 6.124, "b": 15.417, "c": 6.125}, "sites": [["Sc", "4c", 0, 0.0857, 0.25], ["Sc", "4c", 0, 0.4085, 0.25], ["Sc", "8d", 0.25, 0.25, 0], ["In", "4c", 0, 0.8918, 0.25], ["Bi", "4c", 0, 0.6046, 0.25], ["O", "4c", 0, 0.2511, 0.25]], "relaxed_in": "r²SCAN", "before_relaxation": {"source": "a calculated one from the Alexandria database", "space_group": "Cmcm", "cell": {"a": 6.164, "b": 15.435, "c": 6.168}, "sites": [["Sc", "4c", 0, 0.089, 0.25], ["Sc", "4c", 0, 0.4064, 0.25], ["Sc", "8d", 0.25, 0.25, 0], ["In", "4c", 0, 0.8929, 0.25], ["Bi", "4c", 0, 0.6032, 0.25], ["O", "4c", 0, 0.2493, 0.25]]}}, "notes_on_the_results": {"notes": ["The formation energy is relative to hcp Sc (ferromagnetic in r²SCAN, unlike the real metal; the moments lower that metal by about 40 meV per Sc atom), tetragonal In, rhombohedral Bi and O₂ molecules.", "DFT often gives a metal weak moments that the real one lacks, so this one's may not be real."]}, "run_times": {"relaxation_and_ground_state": ["The learned potential PET-MAD, first guess at the structure, which DFT may not use (14 atoms): 11 s on 4 vCPUs (AMD EPYC).", "Our DFT code, r²SCAN single point, 2 runs (14 atoms): 15 s (36 k-points, spin-polarised) and 17 s (160 k-points, light settings) on 4 vCPUs (AMD EPYC).", "Our DFT code, r²SCAN single point, 23 runs (spin-polarised): from 9 s (14 atoms, 160 k-points, light settings) to 53 s (28 atoms, 80 k-points, light settings) on 16 vCPUs, summing to 9.4 min.", "Our DFT code, r²SCAN relaxation, 2 runs (spin-polarised): 20 s (14 atoms, 144 k-points, 5 steps) and 59 s (28 atoms, 72 k-points, 6 steps) on 16 vCPUs.", "Our DFT code, r²SCAN single point with band energies (14 atoms, 320 k-points, bands at 166 k-points, spin-polarised): 28 s on 16 vCPUs (AMD EPYC).", "Our DFT code, r²SCAN single point with density of states (14 atoms, 72 k-points, 576-point k-mesh for the density of states, spin-polarised): 66 s on 16 vCPUs (Intel Xeon).", "Our DFT code, r²SCAN+SOC single point with density of states (14 atoms, 72 k-points, 576-point k-mesh for the density of states): 59 s on 16 vCPUs (AMD EPYC).", "Together these used 3.6 vCPU-hours."]}}